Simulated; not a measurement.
{"material": "amorphous Si₇₁Al₂₀Mg₉ oxide", "family": "silicate glasses and oxynitrides", "design": {"base": "Si", "second": "Al", "second_percent": 20, "third": "Mg", "third_percent": 9, "fourth": null, "fourth_percent": 0, "nitrogen": 0}, "nominal_atomic_percent": {"Al": 7.12, "Mg": 3.2, "O": 64.41, "Si": 25.27}, "method": "One cell of this glass, which learned potentials quenched from the melt and DFT then relaxed. One cell's values scatter about the glass's. Springs kept the hot anions from pairing. So fast a quench leaves more disorder than a real glass has, and the composition may really crystallise or unmix. VASP then calculated the cells in r²SCAN+rVV10 at one k-point, without spin. A cell counts as relaxed if no force is over 0.15 eV/Å. A learned potential proposes how the ions follow a strain or a field, and directions in which it slides are pinned. That can leave one cell's modulus a fifth too high. The moduli are Voigt's averages, an upper bound. Neighbours are counted within 1.32 times the cation's usual distance to its three nearest anions, and their means are over the cations. The mean bond length averages each kind of bond's median. The formation energy is from the elements' crystals and molecules, whose runs had their own cutoff and k-meshes, with no correction. The electrons' responses are plain r²SCAN's. The spectrum is of independent electrons on a finer mesh, with the empty bands raised by HSE06's shift. Tauc's line is fitted where α is 30,000 to 200,000 per cm, and no gap is given where it ends well below the cells' lowest transitions. The index is at 633 nm, from ε∞ in a finite field, with that spectrum's dispersion.", "check_against_measurements": {"summary": "Against measurements on dense films and bulk glasses of oxides and oxynitrides, this method's mean error, and its root-mean-square error in a change, were: density 1% low and 5% (45 cases); Young's modulus 18% low and 21% (29 cases); index 1% high and 3% (34 cases); dielectric constant κ 3% low and 37% (76 cases); Tauc gap 13% low and 23% (31 cases, and 1 with no value). Over amorphous materials of all sorts, they were 1% high and 2% for 50 bond lengths, and 1% high and 13% for 53 coordination numbers. No formation energy or thermal conductivity was compared.", "properties": {"density": {"bar": "met", "least_change_taken_as_resolved": "12%"}, "Young's modulus": {"bar": "missed, with an error in a change of 21% (23% among films), against a bar of 11% and 64% for predicting no change", "least_change_taken_as_resolved": "26%"}, "refractive index": {"bar": "missed, with an error in a change of 4.1% among films, against a bar of 3.5% and 19% for predicting no change", "least_change_taken_as_resolved": "7%"}, "dielectric constant κ": {"bar": "missed, with an error in a change of 37% (45% among films), against a bar of 15% and 90% for predicting no change", "least_change_taken_as_resolved": "57%"}, "Tauc gap": {"bar": "missed, with an error in a change of 23%, against a bar of 9% and 39% for predicting no change", "least_change_taken_as_resolved": "26%"}, "mean bond length": {"bar": "missed, with an error in a change of 2.7% among films, against a bar of 2% and 22% for predicting no change", "least_change_taken_as_resolved": "4%"}, "mean coordination number": {"bar": "missed, with an error in a change of 13% (15% among films), against a bar of 10% and 69% for predicting no change", "least_change_taken_as_resolved": "17%"}}}, "atoms_in_the_cell": {"Al": 8, "Mg": 3, "O": 65, "Si": 25}, "density_g_per_cm3": 2.336, "youngs_modulus_gpa": 62.736, "mean_coordination": 4.083, "mean_bond_length_angstrom": 1.687, "formation_energy_ev_per_atom": -2.983, "static_dielectric_constant": 4.648, "refractive_index": 1.497, "tauc_gap_ev": 6.673, "bulk_modulus_gpa": 43.903, "shear_modulus_gpa": 24.859, "electronic_dielectric_constant": 2.214, "hse06_gap_between_levels_at_gamma_ev": 5.462, "failures": [], "structure_from_the_learned_potential": {"cubic_cell_side_angstrom": 11.356, "positions_angstrom": {"Al": [[8.921, 10.008, 1.669], [7.721, 3.008, 10.749], [1.579, 8.325, 5.412], [3.208, 3.658, 8.354], [5.864, 5.454, 4.407], [1.173, 5.723, 7.054], [10.366, 9.529, 10.376], [8.623, 9.983, 6.207]], "Mg": [[10.391, 9.498, 4.072], [5.475, 8.858, 6.827], [2.973, 10.806, 7.299]], "O": [[0.42, 5.764, 11.008], [2.999, 10.382, 1.92], [1.532, 9.503, 6.728], [7.209, 4.761, 0.196], [3.946, 7.616, 9.795], [0.274, 6.83, 1.987], [11.313, 8.362, 11.243], [8.547, 3.05, 9.211], [1.803, 2.812, 7.846], [8.7, 9.265, 9.936], [10.349, 10.157, 6.555], [11.056, 1.917, 0.955], [11.336, 9.809, 8.996], [4.627, 3.898, 0.943], [9.181, 6.694, 6.185], [4.776, 7.13, 7.13], [11.296, 7.913, 4.977], [9.795, 6.245, 3.717], [0.784, 10.906, 3.716], [4.735, 3.256, 7.717], [1.884, 0.702, 0.399], [10.607, 2.233, 7.47], [7.483, 8.741, 6.869], [1.107, 0.33, 7.645], [6.107, 5.35, 2.652], [2.027, 3.305, 0.772], [5.12, 0.93, 8.826], [2.401, 8.882, 4.013], [6.566, 1.797, 6.529], [2.391, 7.221, 0.514], [8.423, 0.172, 5.536], [6.781, 6.849, 4.979], [8.698, 8.847, 4.815], [9.976, 10.835, 0.378], [9.829, 8.637, 2.353], [8.575, 1.881, 0.403], [4.226, 9.696, 8.187], [7.482, 9.518, 0.892], [5.437, 1.37, 4.284], [2.228, 6.941, 6.194], [6.126, 2.51, 10.621], [3.309, 9.957, 10.665], [5.193, 10.177, 5.453], [0.089, 5.363, 5.748], [0.193, 6.031, 8.431], [7.32, 7.256, 10.822], [1.124, 1.739, 5.501], [4.217, 5.595, 5.029], [7.88, 2.089, 3.996], [3.59, 2.73, 10.069], [11.03, 3.734, 9.59], [10.328, 1.219, 9.858], [9.08, 6.343, 1.237], [4.09, 0.924, 6.518], [9.324, 5.67, 10.06], [9.036, 11.043, 3.044], [4.452, 0.69, 0.151], [2.863, 5.148, 7.474], [10.383, 1.499, 4.13], [3.184, 0.078, 4.294], [3.171, 5.128, 10.435], [6.334, 3.9, 4.98], [1.419, 1.895, 2.86], [5.937, 9.356, 10.125], [4.956, 6.384, 0.514]], "Si": [[6.582, 2.357, 4.944], [3.334, 3.779, 11.346], [10.062, 2.579, 8.977], [1.266, 1.948, 1.244], [3.173, 11.068, 0.463], [7.955, 7.645, 5.66], [8.886, 0.854, 4.168], [2.384, 10.348, 3.423], [4.612, 0.223, 5.053], [10.453, 6.484, 5.186], [0.767, 7.117, 0.468], [7.364, 8.898, 10.765], [8.29, 6.068, 11.23], [5.725, 5.106, 1.162], [3.745, 6.212, 6.415], [10.058, 7.017, 2.328], [5.224, 1.779, 7.406], [3.615, 6.639, 11.003], [0.27, 10.229, 7.511], [0.791, 1.853, 7.091], [9.944, 1.125, 0.082], [4.901, 1.627, 10.27], [10.909, 5.343, 9.725], [0.589, 1.207, 4.071], [4.384, 9.177, 9.684]]}}, "structure_relaxed_by_dft": {"cubic_cell_side_angstrom": 11.302, "positions_angstrom": {"Al": [[8.875, 9.96, 1.678], [7.663, 2.966, 10.684], [1.584, 8.316, 5.409], [3.2, 3.732, 8.432], [5.827, 5.511, 4.353], [1.209, 5.7, 7.043], [10.302, 9.44, 10.312], [8.586, 9.986, 6.206]], "Mg": [[10.363, 9.491, 4.065], [5.463, 8.854, 6.771], [2.977, 10.829, 7.269]], "O": [[0.382, 5.626, 11.013], [2.944, 10.273, 1.886], [1.538, 9.547, 6.668], [7.172, 4.707, 0.187], [3.859, 7.533, 9.637], [0.288, 6.791, 2.002], [11.224, 8.239, 11.163], [8.453, 2.982, 9.129], [1.798, 2.887, 7.856], [8.629, 9.212, 9.863], [10.31, 10.202, 6.532], [10.975, 1.878, 0.935], [11.301, 9.735, 8.956], [4.573, 3.864, 0.957], [9.145, 6.691, 6.194], [4.826, 7.103, 7.093], [11.249, 7.898, 4.978], [9.748, 6.208, 3.727], [0.797, 10.831, 3.736], [4.73, 3.281, 7.813], [1.878, 0.696, 0.382], [10.556, 2.224, 7.401], [7.455, 8.743, 6.868], [1.131, 0.381, 7.694], [6.055, 5.399, 2.597], [1.973, 3.297, 0.776], [5.135, 0.896, 8.767], [2.446, 8.826, 4.022], [6.541, 1.882, 6.503], [2.374, 7.074, 0.441], [8.328, 0.21, 5.513], [6.758, 6.885, 4.931], [8.68, 8.849, 4.817], [9.937, 10.736, 0.37], [9.78, 8.595, 2.363], [8.504, 1.816, 0.374], [4.196, 9.657, 8.109], [7.442, 9.473, 0.891], [5.426, 1.449, 4.243], [2.238, 6.968, 6.228], [6.067, 2.472, 10.616], [3.218, 9.858, 10.568], [5.202, 10.204, 5.429], [0.112, 5.347, 5.747], [0.239, 5.976, 8.435], [7.273, 7.206, 10.789], [1.186, 1.715, 5.512], [4.178, 5.647, 4.96], [7.875, 2.149, 3.978], [3.542, 2.584, 10.074], [10.933, 3.66, 9.557], [10.249, 1.152, 9.771], [9.044, 6.29, 1.24], [4.07, 1.005, 6.469], [9.266, 5.628, 9.996], [9.013, 11.023, 3.032], [4.467, 0.564, 0.154], [2.899, 5.143, 7.417], [10.36, 1.49, 4.178], [3.201, 0.107, 4.222], [3.166, 4.973, 10.245], [6.318, 3.973, 4.944], [1.408, 1.866, 2.848], [5.854, 9.265, 10.091], [4.921, 6.289, 0.372]], "Si": [[6.57, 2.429, 4.916], [3.302, 3.681, 11.294], [9.974, 2.523, 8.903], [1.235, 1.925, 1.238], [3.131, 10.963, 0.436], [7.927, 7.648, 5.659], [8.848, 0.886, 4.162], [2.398, 10.28, 3.41], [4.608, 0.295, 5.011], [10.412, 6.464, 5.192], [0.747, 7.01, 0.463], [7.302, 8.844, 10.714], [8.25, 6.02, 11.181], [5.69, 5.068, 1.119], [3.754, 6.22, 6.386], [10.012, 6.976, 2.335], [5.205, 1.828, 7.393], [3.573, 6.527, 10.827], [0.285, 10.235, 7.495], [0.824, 1.892, 7.094], [9.881, 1.072, 0.056], [4.887, 1.54, 10.235], [10.847, 5.266, 9.691], [0.618, 1.193, 4.091], [4.315, 9.097, 9.594]]}}, "run_times": ["melt and quench on the learned potential PET-MAD-S 1.6 (with VASP's single points, to correct its pressure), 6 runs (96 to 104 atoms): 6,403 to 7,622 s each on 4 vCPUs (AMD EPYC).", "r²SCAN+rVV10 relaxation in VASP, 6 runs (96 to 104 atoms): 242 to 549 s each on 16 vCPUs (AMD EPYC, Intel Xeon).", "r²SCAN response to a field in VASP, 4 runs (96 to 101 atoms): 902 to 1,183 s each on 16 vCPUs (AMD EPYC, Intel Xeon).", "r²SCAN+rVV10 force constants in VASP, 4 runs (96 to 101 atoms): 446 to 744 s each on 16 vCPUs (AMD EPYC, Intel Xeon).", "r²SCAN+rVV10 elastic constants in VASP, 6 runs (96 to 104 atoms): 562 to 980 s each on 16 vCPUs (AMD EPYC, Intel Xeon).", "HSE06 levels in VASP, 4 runs (96 to 101 atoms): 118 to 151 s each on 16 vCPUs (AMD EPYC, Intel Xeon).", "r²SCAN optical spectrum in VASP, 4 runs (96 to 101 atoms): 521 to 607 s each on 16 vCPUs (AMD EPYC, Intel Xeon).", "r²SCAN response to a field in VASP (again, by damped steps, as the Born charges had missed their sum rule), 3 runs (96 to 101 atoms): 1,537 to 2,163 s each on 16 vCPUs (AMD EPYC, Intel Xeon)."]}